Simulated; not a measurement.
{"formula": "Ba4BiScTi4O15", "space_group": "Cmmm", "property": "refractive index and optical absorption", "method": {"name": "r²SCAN by independent particles, moved to HSE06's gap, without excitons, local fields, phonons or spin–orbit coupling", "program": "dft", "known_error": "In our tests on 54 crystals with direct gaps over 1.2 eV, it missed the refractive index measured below the gap by 3% on average, while Abbe numbers were about a quarter too high, and absorption near the edge was often only half the measured."}, "notes": ["If p, d or f levels of Bi form a band edge, spin–orbit coupling mixes them, which can brighten a weak or forbidden transition, though not one that parity forbids.", "The onsets share the error of HSE06's gap. In our tests on 25 oxides of early transition metals to which it gave 2 to 4 eV, HSE06 missed the measured gap, mostly an edge of absorption, by 0.4 eV on average, and was usually too wide.", "Coordinates of k are in the reciprocal axes of the conventional cell.", "The remaining notes are on the crystal's structure and ground state.", "With spin–orbit coupling a gap in r²SCAN is usually too narrow, so it needn't be nearer the real one than the gap without."], "structure": {"cell": {"a": 5.685, "b": 28.191, "c": 4.002}, "sites": [["Ba", "4i", 0, 0.2001, 0], ["Ba", "4i", 0, 0.3998, 0], ["Bi", "2a", 0, 0, 0], ["Sc", "2c", 0.5, 0, 0.5], ["Ti", "4j", 0, 0.0996, 0.5], ["Ti", "4j", 0, 0.3, 0.5], ["O", "2b", 0.5, 0, 0], ["O", "4f", 0.25, 0.25, 0.5], ["O", "4i", 0, 0.0979, 0], ["O", "4i", 0, 0.2999, 0], ["O", "8q", 0.2292, 0.0499, 0.5], ["O", "8q", 0.2476, 0.35, 0.5]], "relaxed_in": "r²SCAN", "starting_structure": "a calculated one from the Alexandria database"}, "values": {"refractive_index_at_long_wavelengths": 2.34, "electronic_permittivity": 5.47, "refractive_index_at_589_nm": 2.44, "refractive_index_at_589_nm_by_polarisation": {"along a": 2.43, "along b": 2.45, "along c": 2.44}, "birefringence_at_long_wavelengths": 0.015, "birefringence_at_589_nm": 0.017, "abbe_number": 17, "onset_of_direct_absorption_at_1_per_μm_eV": 3.69, "onset_above_band_gap_eV": 0.24, "onset_of_direct_absorption_at_10_per_μm_eV": 3.98, "direct_absorption_at_589_nm_per_μm": 0, "efficiency_of_an_ideal_solar_cell_0.5_μm_thick_by_direct_absorption_percent": 0.6}, "ground_state": {"method": "r²SCAN", "program": "dft", "energy_above_hull_meV_per_atom": 55, "magnetic_order": "none"}, "notes_on_the_results": {"notes": ["Every transition is moved up by 1.07 eV, which makes the least direct gap 3.53 eV, as in HSE06. The band gap in HSE06 is 3.45 eV, and without phonons nothing is absorbed between the two. The calculated cell is nearly 5 copies of a smaller one, whose bands it folds together, so the least direct gap here may be an indirect gap of that smaller cell.", "The transition across r²SCAN's least direct gap, at the zone-boundary point k = (0, 1, 0) in this cell's folded zone, is forbidden or nearly so: its Kane energy 2|p|²/m is under 0.01 eV. The first transition at that point whose mean Kane energy is 1 eV or more lies 0.30 eV higher.", "The polarisations' onsets lie close together: their spread, from where one reaches 1 per μm to where all do, is 0.03 eV.", "Up to 11 eV, the mean ε₂, smoothed by 0.1 eV, has peaks of 8.4 at 5.5 eV and 5.0 at 8.3 eV.", "Spin–orbit coupling, which is left out, narrows the band gap by 0.72 eV, and may move the onsets by as much. The Abbe number would be lower, with the edge so near to blue light. A solar cell's efficiency could be far from this one.", "The remaining notes are on the crystal's structure and ground state.", "Without spin–orbit coupling, a wide gap in r²SCAN of an oxide of Bi is typically within about 10% of the measured edge of absorption."]}, "run_times": {"this_property": ["HSE06 single point with band energies (25 atoms, 30 k-points, bands at 6 k-points): 28 s on 16 vCPUs (AMD EPYC).", "r²SCAN single point with independent-particle optics (25 atoms, 50 k-points, 218 bands, k·p interpolation between the k-points): 2.3 min on 4 vCPUs (AMD EPYC).", "r²SCAN single point with independent-particle optics (25 atoms, 50 k-points, 1 k-point for the optics, 80 empty bands): 40 s on 4 vCPUs (AMD EPYC).", "Together these used 19 vCPU-minutes."]}}